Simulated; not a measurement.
{"formula": "Cd2SeS", "space_group": "P-4m2", "property": "point defect", "of": {"defect": "interstitial H"}, "method": {"name": "r²SCAN+rVV10 supercell at one k-point, searched from several starting structures in PBEsol, corrected for its size, and set against HSE06's band edges", "program": "VASP 6.6.1, with our DFT code for the band edges and the permittivity, and pydefect 0.10.1 for the correction", "known_error": "Hydrogen's levels were 0.07 eV from measured ones on average in eight semiconductors; formation energies were 0.5 eV off for Schottky and Frenkel pairs, nearly all in halides, and a like calculation of neutral oxygen vacancies was 0.8 eV off."}, "notes": ["Charges from +1 to −1 were calculated, in a supercell of 48 atoms whose images lie 11.2 Å apart. There, at one mean-value k-point, away from Γ, VASP relaxed eleven defect structures with PBEsol, and then, with r²SCAN+rVV10, the best at each charge that the defect held. A relaxation stops, often at its first step in the second functional, once it is predicted to gain under 4 meV more in the first or 8 meV in the second, and that gain is counted. One that runs out of steps may have up to 50 meV left. The size correction (after Kumagai and Oba) uses a static permittivity of 9.4.", "H₂ is taken as no richer than at 1000 K and 1 bar, and all else is at 0 K. Steam and hydrogen's other gaseous compounds are counted only as solids at 0 K, so in a crystal that hydrogen reduces easily the true formation energy is higher.", "The remaining notes are on the crystal's structure and ground state.", "The gap in r²SCAN+rVV10 is typically 20 to 30% too narrow, by our tests."], "caution": "Some of these results are doubtful; see the notes after them.", "structure": {"cell": {"a": 4.226, "c": 5.973}, "sites": [["Cd", "2g", 0, 0.5, 0.2621], ["Se", "1a", 0, 0, 0], ["S", "1c", 0.5, 0.5, 0.5]], "relaxed_in": "r²SCAN+rVV10", "starting_structure": "a calculated one from the Open Quantum Materials Database"}, "values": {"host_band_gap_eV": 1.76, "stable_charges": [1, -1], "further_charges_may_be_stable": true, "transition_levels": [{"charges": "+1/-1", "above_valence_band_eV": 1.67, "below_conduction_band_eV": 0.09}], "formation_energy_with_fermi_level_at_valence_band_top_eV": {"+1": 0.3, "-1": 3.64}, "formation_energy_with_fermi_level_in_mid_gap_eV": 1.18, "growth_for_these_energies": {"favours_the_defect": "most", "chemical_potentials_from_elements_at_0_K_eV": {"H": -0.71}, "in_equilibrium_with": ["H₂ gas at 1000 K and 1 bar"]}}, "ground_state": {"method": "r²SCAN+rVV10", "program": "our DFT code", "energy_above_hull_meV_per_atom": 7, "magnetic_order": "none"}, "notes_on_the_results": {"notes": ["Aligned by the mean electrostatic potential, HSE06's valence-band top lies 0.31 eV below r²SCAN+rVV10's, and its conduction-band bottom 0.25 eV above r²SCAN+rVV10's, whose gap is 1.20 eV with the supercell's settings. Unless it is said below, a deep level stays put while those edges move, so its depth changes by that edge's shift.", "The level (+1/−1) takes more than one electron at once, but there the charge 0 lies 0.07 eV higher by a hydrogen-like estimate, so near that a negative U isn't shown.", "At a charge of +1, it has 1 S at 1.35 Å, and one Cd atom has moved 0.9 Å away from it. At a charge of −1, it has 4 Cd at 2.09 to 2.40 Å.", "The level (+1/−1) lies so near the conduction-band bottom that the charge −1 may not be stable. Only its likeliest places were calculated, so a lower one may have been missed. Only the nearest neighbours are listed, so longer bonds may be left out."]}, "run_times": {"this_property": ["Our DFT code, r²SCAN single point, 2 runs (4 atoms): 4 s (96 k-points) and 8 s (392 k-points) on 4 vCPUs (AMD EPYC).", "Our DFT code, r²SCAN single point with band energies, 2 runs (4 atoms, 96 k-points): 6 s (bands at 3 k-points) and 7 s (bands at 78 k-points) on 4 vCPUs (AMD EPYC).", "Our DFT code, HSE06 single point with band energies (4 atoms, 245 k-points, bands at 1 k-point): 75 s on 16 vCPUs (Intel Xeon).", "Our DFT code, r²SCAN single point with band energies (4 atoms, 245 k-points, bands at 4 k-points): 10 s on 4 vCPUs (Intel Xeon).", "Our DFT code, r²SCAN DFPT Γ-point phonons, permittivity and Born charges with their ground state (4 atoms, 216 k-points, 1,000-point k-mesh for the density and further k-points of its own for the field's response): 3.3 min on 4 vCPUs (Intel Xeon).", "pydefect, finite-size charge corrections, 11 runs: 2 to 3 s each on 4 vCPUs (AMD EPYC), summing to 23 s.", "Its runs, timed or not, include those on the perfect crystal, and any on an element, but not those behind its hull of competing phases."]}}